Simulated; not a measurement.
{"formula": "C18H28F6O6Zn", "space_group": "P-1", "property": "refractive index and optical absorption", "method": {"name": "r²SCAN+rVV10 by independent particles, moved to HSE06's gap, without excitons, local fields, phonons or spin–orbit coupling", "program": "dft", "known_error": "In our tests on three crystals of molecules or rare-gas atoms the refractive index was 6 to 9% too high, partly because their relaxed cells are denser than the measured ones."}, "notes": ["Local fields, which are strong in a molecule or a molecular ion, would lower the index most along its bonds, and can halve the birefringence, though they hardly changed a carbonate's.", "The onsets rest on HSE06's gap, which is too narrow in such crystals, and leave out excitons, which lower a real edge and so take back much of that error, or reverse it. In our two tests, that gap lay 0.3 and 0.4 eV above the measured edge of absorption.", "Coordinates of k are in the reciprocal axes of the conventional cell.", "The remaining notes are on the crystal's structure and ground state.", "In a crystal of molecules, the gap in r²SCAN+rVV10 was typically 35 to 45% narrower than by G₀W₀ in our tests."], "values": {"refractive_index_at_long_wavelengths": 1.58, "electronic_permittivity": 2.49, "refractive_index_at_589_nm": 1.6, "refractive_index_at_589_nm_by_polarisation": {"at 38° from a": 1.5, "at 19° from c": 1.59, "at 47° from b": 1.71}, "birefringence_at_long_wavelengths": 0.173, "birefringence_at_589_nm": 0.207, "abbe_number": 32, "onset_of_direct_absorption_at_1_per_μm_eV": 4.37, "onset_above_band_gap_eV": 0.0, "onset_of_direct_absorption_at_10_per_μm_eV": 4.61, "direct_absorption_at_589_nm_per_μm": 0, "efficiency_of_an_ideal_solar_cell_0.5_μm_thick_by_direct_absorption_percent": 0.0}, "structure": {"cell": {"a": 5.338, "b": 8.568, "c": 11.802, "alpha": 78.7, "beta": 82.22, "gamma": 88.67}, "sites": [["Zn", "1a", 0, 0, 0], ["H", "2i", 0.0658, 0.4357, 0.6705], ["H", "2i", 0.0376, 0.3129, 0.5682], ["H", "2i", 0.0885, 0.6438, 0.0428], ["H", "2i", 0.152, 0.9839, 0.6322], ["H", "2i", 0.2757, 0.4606, 0.5385], ["H", "2i", 0.2754, 0.6404, 0.9064], ["H", "2i", 0.3508, 0.9081, 0.3897], ["H", "2i", 0.3649, 0.7245, 0.4874], ["H", "2i", 0.3388, 0.7334, 0.2285], ["H", "2i", 0.4117, 0.4018, 0.7911], ["H", "2i", 0.3688, 0.5617, 0.3375], ["H", "2i", 0.4186, 0.6081, 0.0373], ["H", "2i", 0.4066, 0.1295, 0.5195], ["H", "2i", 0.4836, 0.8674, 0.9449], ["C", "2i", 0.084, 0.1024, 0.2115], ["C", "2i", 0.0939, 0.0015, 0.7199], ["C", "2i", 0.1712, 0.373, 0.6074], ["C", "2i", 0.1829, 0.2345, 0.2647], ["C", "2i", 0.2001, 0.1316, 0.7563], ["C", "2i", 0.2724, 0.6734, 0.9915], ["C", "2i", 0.3593, 0.2554, 0.6658], ["C", "2i", 0.4791, 0.8179, 0.4278], ["C", "2i", 0.4738, 0.6545, 0.2733], ["O", "2i", 0.1607, 0.1554, 0.8588], ["O", "2i", 0.1856, 0.1067, 0.1069], ["O", "2i", 0.3091, 0.8406, 0.9795], ["F", "2i", 0.0698, 0.239, 0.3729], ["F", "2i", 0.15, 0.3779, 0.1979], ["F", "2i", 0.4328, 0.2178, 0.2704]], "relaxed_in": "r²SCAN+rVV10", "starting_structure": "a measured one from the Crystallography Open Database"}, "ground_state": {"method": "r²SCAN+rVV10", "program": "dft", "energy_above_hull_meV_per_atom": 205, "magnetic_order": "none"}, "notes_on_the_results": {"notes": ["Every transition is moved up by 1.13 eV, which makes the least direct gap 4.37 eV, as in HSE06. That is also its band gap.", "The transition across r²SCAN+rVV10's least direct gap, at the zone-boundary point k = (0, 0.5, 0), is forbidden or nearly so: its Kane energy 2|p|²/m is under 0.01 eV. The first transition at that point whose mean Kane energy is 1 eV or more lies 0.33 eV higher.", "Some polarisation reaches 1 per μm at 4.37 eV, and each has done so by 5.24 eV. But they don't all reach it at once until 7.28 eV.", "Up to 11 eV, the mean ε₂, smoothed by 0.1 eV, has peaks of 3.8 at 4.7 eV, 0.35 at 6.7 eV and 1.3 at 7.7 eV.", "The remaining notes are on the crystal's structure and ground state.", "Its volume ends 6% smaller than in the measured structure from which it began. The calculation leaves out thermal and zero-point expansion."]}, "run_times": {"this_property": ["HSE06 single point with band energies (59 atoms, 12 k-points, bands at 4 k-points): 59 s on 16 vCPUs (Intel Xeon).", "r²SCAN+rVV10 single point with independent-particle optics (59 atoms, 36 k-points, 18-point k-mesh for the optics, 229 bands, k·p interpolation between the k-points): 29 s on 16 vCPUs (Intel Xeon).", "r²SCAN+rVV10 single point with independent-particle optics (59 atoms, 36 k-points, 1 k-point for the optics, 80 empty bands): 28 s on 16 vCPUs (AMD EPYC).", "Together these used 31 vCPU-minutes."]}}